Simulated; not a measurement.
{"formula": "SrCoRhO6", "space_group": "P1", "property": "electronic permittivity and Born charges", "method": {"name": "HSE06 perturbation theory, with the ions held, on the structure from r²SCAN+U (U = 2.3 eV on Co), in its magnetic order", "program": "dft", "known_error": "In our tests of HSE06 on 15 magnetic insulators, beside four in which it gave no value or didn't finish, the electronic permittivity was typically 6% from the measured one, and no crystal's mean error was much over 10%, except in two compounds of Eu, whose values were 20 and 51% too high, but no tested crystal had a moment on a 4d or 5d metal."}, "notes": ["The indices and the reflectance, at normal incidence, hold well below the gap and above the vibrations, and the polarisability is by Clausius and Mossotti's relation. A single permittivity is a mean over directions, and the single index and the reflectance follow from the mean electronic permittivity. The principal indices are listed lowest first, and the birefringence is their spread.", "Tensors have x along a and y in the plane of a and b, and a Born tensor is that of the atom at its site's listed position, with a row for each direction of the field. An element's sites are numbered in the structure's order.", "The structure's stability wasn't tested in HSE06.", "The remaining notes are on the crystal's structure and ground state.", "The crystal's structure is within 0.1 Å of space group P312.", "r²SCAN+U can choose the wrong magnetic order, or give one to a crystal that really has none.", "With a U, an order of the d orbitals can distort a crystal far more than it really does."], "caution": "Some of these results are doubtful; see the notes after them.", "values": {"electronic_permittivity": 9.15, "refractive_index": 3.02, "principal_refractive_indices": [2.028, 3.259, 3.564], "birefringence": 1.536, "reflectance_below_the_gap": 0.253, "electronic_polarisability_Å3_per_formula_unit": 20.4, "electronic_permittivity_tensor": [[12.4, 0.7, -0.41], [0.7, 10.8, 0.59], [-0.41, 0.59, 4.19]], "born_charges_e": [{"site": "Sr", "mean": 2.92, "tensor": [[2.31, 0.31, -0.46], [0.33, 2.0, 0.68], [-0.04, 0.03, 4.43]]}, {"site": "Co", "mean": 5.07, "tensor": [[7.79, 0.05, -0.86], [-0.07, 7.08, 0.75], [-0.14, 0.38, 0.35]]}, {"site": "Rh", "mean": 5.17, "tensor": [[4.78, -2.83, 0.03], [-2.62, 8.21, -0.06], [0.51, -0.49, 2.52]]}, {"site": "O1", "mean": -2.38, "tensor": [[-3.15, 0.68, 1.38], [2.13, -2.46, -0.1], [0.75, 0.21, -1.53]]}, {"site": "O2", "mean": -2.64, "tensor": [[-5.01, 2.83, -0.02], [0.9, -1.81, 0.28], [-0.1, 0.64, -1.11]]}, {"site": "O3", "mean": -2.55, "tensor": [[-0.91, -1.51, 0.21], [0.64, -5.59, -0.07], [-0.54, 0.4, -1.15]]}, {"site": "O4", "mean": -1.49, "tensor": [[-1.58, -0.64, 0.5], [-0.75, -1.9, 0.03], [-0.19, -0.37, -0.99]]}, {"site": "O5", "mean": -2.54, "tensor": [[-1.49, 1.64, -0.43], [-0.5, -4.63, -1.19], [-0.59, -0.68, -1.5]]}, {"site": "O6", "mean": -1.56, "tensor": [[-2.74, -0.52, -0.35], [-0.06, -0.91, -0.31], [0.34, -0.13, -1.02]]}]}, "structure": {"cell": {"a": 4.968, "b": 5, "c": 5.41, "alpha": 89.95, "beta": 89.7, "gamma": 60.62}, "sites": [["Sr", "1a", 0, 0, 0], ["Co", "1a", 0.3296, 0.3277, 0.5007], ["Rh", "1a", 0.6657, 0.668, 0.5013], ["O", "1a", 0.0058, 0.6203, 0.3051], ["O", "1a", 0.0125, 0.3715, 0.6956], ["O", "1a", 0.3682, 0.0161, 0.3084], ["O", "1a", 0.3686, 0.6195, 0.6917], ["O", "1a", 0.6184, 0.0045, 0.6989], ["O", "1a", 0.6242, 0.3675, 0.3116]], "relaxed_in": "r²SCAN+U (U = 2.3 eV on Co)", "starting_structure": "a calculated one from the Alexandria database"}, "ground_state": {"method": "r²SCAN+U", "program": "dft", "energy_above_hull_meV_per_atom": 84, "magnetic_order": "antiferromagnetic"}, "notes_on_the_results": {"notes": ["Where the gap without exact exchange is narrow or closed, as it is here, HSE06's electronic permittivity can be far off.", "The remaining notes are on the crystal's structure and ground state.", "The crystal's relaxation began in space group P312 with 9 atoms in the primitive cell, and didn't keep that symmetry.", "The crystal has moments on Rh, which has no U, and in our tests on such compounds the gap in r²SCAN+U was typically a third of HSE06's.", "The ground state leaves out spin–orbit coupling, which is strong on Rh, and can change or remove the moments, and with them the order and any gap."]}, "run_times": {"this_property": ["HSE06 single point (18 atoms, 45 k-points, spin-polarised): 8.1 min on 16 vCPUs (Intel Xeon).", "HSE06 DFPT permittivity and Born charges with their ground state (18 atoms, 45 k-points, further k-points of its own for the field's response, spin-polarised): 17 min on 32 vCPUs (Intel Xeon).", "Together these used 11 vCPU-hours."]}}